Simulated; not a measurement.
{"formula": "KGaGeSe3", "space_group": "Cmcm", "property": "effective masses", "method": {"name": "r²SCAN+rVV10 without spin–orbit coupling or phonons, as the bare bands' conductivity masses, averaged over each edge's carriers at 300 K", "program": "The DFT code and BoltzTraP2 26.3.1"}, "notes": ["A carrier's mass is the harmonic mean over directions.", "The distance to the next band is the least at one k-point, among the states within 0.1 eV of the edge.", "Coordinates of k are in the reciprocal axes of the conventional cell."], "caution": "Some of these results are doubtful; see the notes after them.", "values": {"electron_mass_mₑ": 0.2, "electron_masses_by_direction_mₑ": {"along c": 0.084, "along a": 0.33, "along b": 12}, "electron_density_of_states_mass_mₑ": 0.55, "effective_density_of_conduction_states_at_300_K_per_cm3": 1e+19, "conduction_bottom_at": "zone-boundary point k = (0, 1, 0)", "distance_to_the_next_conduction_band_eV": 0.08, "hole_mass_mₑ": 0.33, "hole_masses_by_direction_mₑ": {"along c": 0.18, "along a": 0.42, "along b": 0.9}, "hole_density_of_states_mass_mₑ": 0.61, "effective_density_of_valence_states_at_300_K_per_cm3": 1.2e+19, "valence_top_at": "near k = (0.22, 0, 0)", "distance_to_the_next_valence_band_eV": 0.76}, "structure": {"cell": {"a": 4.027, "b": 14.556, "c": 10.687}, "sites": [["K", "4c", 0, 0.259, 0.25], ["Ga", "4c", 0, 0.5452, 0.25], ["Ge", "4a", 0, 0, 0], ["Se", "4c", 0, 0.9415, 0.25], ["Se", "8f", 0, 0.3705, 0.5615]], "relaxed_in": "r²SCAN+rVV10", "starting_structure": "a calculated one from the Open Quantum Materials Database"}, "ground_state": {"method": "r²SCAN+rVV10", "program": "dft", "energy_above_hull_meV_per_atom": 86, "magnetic_order": "none"}, "notes_on_the_results": {"notes": ["The gap of these bands, 0.57 eV, is well under HSE06's with spin–orbit coupling, 0.97, so a light band's mass is probably too light.", "The remaining notes are on the crystal's structure and ground state.", "At its size, the gap in r²SCAN+rVV10 is typically 20 to 40% too narrow, by our tests, and can be under half the real one."], "on_the_method": {"known_error": "These bands' gap is far from HSE06's, which our tests don't cover, and a light band's mass can then be off by a factor of two or more."}}, "run_times": {"this_property": ["r²SCAN+rVV10 single point with band energies, 6 runs (12 atoms, 96 k-points): from 13 s (bands at 249 k-points) to 41 s (bands at 320 k-points) on 16 vCPUs (Intel Xeon), summing to 2.6 min.", "r²SCAN+rVV10 single point with band energies (12 atoms, 96 k-points, bands at 1 k-point): 20 s on 4 vCPUs (Intel Xeon).", "BoltzTraP2, band interpolation and Boltzmann transport (12 atoms, 3 bands, 667 irreducible k-points): 14 s on 4 vCPUs (AMD EPYC).", "Together these used 43 vCPU-minutes."]}}